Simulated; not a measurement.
{"formula": "HfGeVO6", "space_group": "P4_2nm", "property": "magnetic ground state among collinear orders", "method": {"name": "r²SCAN+U (U = 1 eV on V)", "program": "dft", "known_error": "On oxides and halides with a U in our tests, it told rightly whether a magnet has a net moment or is an antiferromagnet in 158 of 184, missed measured ordered moments by 0.3 μB on average, and gave an order to 10 of 11 that really have none. Its competing phases and elements may have used any of our builds. Put on one zero, their energies agreed within 0.13 meV per atom in nine of ten, but about one magnetic run in fifty ended in another state."}, "notes": ["The moments are spins alone, and a site's is that within a sphere whose radius is about 0.4 of its atom's shortest bond.", "The values with spin–orbit coupling rest on a further run, with no atom moved and the spins started along c. All the others leave it out.", "A U can give moments to a compound with one d electron that really has none, as it does the metal SrVO₃, and VO₂, whose ions really pair."], "caution": "Some of these results are doubtful; see the notes after them.", "values": {"magnetic_order": "antiferromagnetic", "kind_of_order_is_decided_in_this_method": true, "net_moment_μB_per_formula_unit": 0.0, "site_moments_μB": {"V": [0.81, -0.81]}, "with_spin_orbit": {"sizes_of_spin_moments_μB": {"V": 0.81}}, "without_it_on_the_same_k_points": {"sizes_of_spin_moments_μB": {"V": 0.81}}, "list_of_orders": [{"order": "the ground state's order (spins opposed in none of the V–V pairs at 4.57 Å and all at 5.57 Å)", "energy_meV_per_magnetic_atom": -3.6}, {"order": "spins opposed in all of the V–V pairs at 4.57 Å and half at 5.57 Å", "energy_meV_per_magnetic_atom": -3.0}, {"order": "spins opposed in none of the V–V pairs at 4.57 Å and half at 5.57 Å", "energy_meV_per_magnetic_atom": -1.9}, {"order": "spins opposed in half of the V–V pairs at 4.57 Å and half at 5.57 Å", "energy_meV_per_magnetic_atom": -1.9}, {"order": "parallel spins", "energy_meV_per_magnetic_atom": 0}]}, "structure": {"cell": {"a": 4.573, "c": 9.066}, "sites": [["Hf", "2a", 0, 0, 0], ["Ge", "2a", 0, 0, 0.3372], ["V", "2a", 0, 0, 0.6683], ["O", "4c", 0.1827, 0.1827, 0.501], ["O", "4c", 0.2044, 0.2044, 0.1824], ["O", "4c", 0.2083, 0.2083, 0.8316]], "relaxed_in": "r²SCAN+U (U = 1 eV on V)", "starting_structure": "a calculated one from the Alexandria database"}, "ground_state": {"method": "r²SCAN+U", "program": "dft", "energy_above_hull_meV_per_atom": 75}, "notes_on_the_results": {"notes": ["By their coarse meshes of k-points, the list's energies can be several meV off.", "Spins are parallel out to 4.57 Å, and opposed in all of the V–V pairs at 5.57 Å and in none at 6.47 Å. The spins form alternating (001) layers, 4.5 Å apart.", "This is the lowest state found from eight collinear starts. The list's distances and energies, per V, are from rougher runs with fewer k-points, on the structure relaxed from parallel spins. With the full k-points, and relaxed only where that promised a gain, this state lies 3.6 meV per V below parallel spins. Relaxing this order promised next to no gain, so its structure is the one to which the parallel start relaxed. The list leaves out the state without moments, which lies at +756.", "The electrons with a U may settle in several states, and this is the lowest that a search found in this cell."]}}